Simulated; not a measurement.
{"property": "capture of carriers at a defect's level", "host": "cubic BN", "formula": "BN", "space_group": "F-43m", "defect": "a vacancy of B", "symbol": "v_B", "level": "(0/-1)", "series": ["Capture at the levels of v_B in cubic BN", "Capture at the (0/-1) level of v_B in cubic BN, alone and with a neighbouring defect", "Capture at the (0/-1) level of defects on a site of B in cubic BN", "Capture at the (0/-1) level of a vacancy on a cation's site, in several hosts"], "method": "Every value is calculated by DFT, and not measured, in our plane-wave PAW DFT code. Each is under its method's name: the screened hybrid HSE06; DD-r²SCAN, which is r²SCAN with a share of 1/ε∞ = 0.224 of unscreened exact exchange; the middle-range hybrid HISS; or plain r²SCAN, whose gap is too narrow. The cell has 216 sites, on r²SCAN's lattice, with one mean-value k-point and smooth cutoffs centred on 480 eV (HSE06 and HISS) and 510 eV (DD-r²SCAN and r²SCAN). Each charge's start came from a search of many sites, shapes and spins in r²SCAN and HSE06, on an earlier build. HSE06 relaxed those starts. To find two states that a downhill path joins, one charge's structure is then given the other charge and relaxed. Each method relaxed both states at those spins, and followed each along the line through the minima, with closed shells kept unpolarised. Lower electronic states were searched for at both minima's structures, and not at the other points. The points take a looser SCF tolerance than the default, which moved a test's energy by under 0.2 meV. Where the carrier leaves its orbital on the defect, the difference of the two curves is extended as a straight line. Levels have Kumagai and Oba's correction (Phys. Rev. B 89, 195205), and count from that method's own band edges. The ions beyond the cell are added, as a second vibration that a point charge displaces, to the relaxation energies, Huang–Rhys factors, light, barriers and cross-sections. Cross-sections follow Alkauskas, Yan and Van de Walle (Phys. Rev. B 90, 075202), on each method's anharmonic curves. All take HSE06's electron–phonon coupling with the bands within 26 meV of the edge, uncorrected for the cell's charge, and a point charge's Sommerfeld factor at HSE06's harmonic mean mass. That analysis is by our own code. There is no spin–orbit coupling, dispersion term, vibrational entropy or narrowing of the gap by vibrations.", "lab_check": {"result": "This kind missed most of the marks that were set before it was compared with measurements. Only its levels passed. The figures are HSE06's, mostly for Si, Ge and GaN, and no gate oxide or silicon nitride was checked.", "levels": "Passed in HSE06 and DD-r²SCAN, and missed in the other two. 55 of 57 were found, and missed by 0.13 eV on average (10% of the gap), and by up to 0.67. DD-r²SCAN's missed by 0.13, HISS's by 0.18 and r²SCAN's by 0.28. Differences within a host missed by 0.14 eV, which is 90% of their mean size, though those over 0.2 eV had the right sign in 93% of pairs. The only three in oxides (Ga₂O₃ and ZnO) were all about 0.4 eV too shallow (34 to 71% of their depth). HSE06's gaps of GaN and AlN are 8% too narrow, and the other hybrids' 5 to 16% too wide. Oxides' gaps may be further off.", "relaxation_energies": "Missed. 20 were too large by 0.17 eV on average (53% of the measured mean), as an offset and not a factor, and the other hybrids' were larger still. In GaN about 0.07 eV of that comes from how the measured ones are defined. Changes within a host were good to 28%, and those over 0.1 eV had the right sign in 96% of pairs. Ten phonon energies were 37% too low, largely as they leave out the ions beyond the cell.", "light": "Missed. All 16 energies were too low, by 0.45 eV on average (17%; DD-r²SCAN's missed by 12% and HISS's by 11%) and by up to 1.3 in ZnO, though changes over 0.2 eV within a host all had the right sign. Ten widths in GaN were within 11% on average, but their order was unreliable.", "cross_sections": "Missed badly. 30 of 44 got a value. The 16 that release under three times their relaxation energy were off by a median factor of 10, and by up to 10⁵. The other 14 were off by a median factor of about 6,000, and by up to 10¹⁰ or more, nearly all too low, as were all 7 at attractive centres.", "barriers": "Missed. The cross-sections' own had a value for only 11, which missed by 0.02 eV on average, or as much as their size. Of the 16 classical barriers on the curves, 8 were under 0.1 eV, and the rest were 0.12 to 2.3 eV. So a high barrier or a small cross-section here doesn't show that the real capture is slow."}, "known_error": "A random sample, of 69 levels of 25 defects, was repeated in HSE06 in a cell about twice as large, at one k-point. In gaps over 2 eV the levels moved by 0.3% of the gap on average, the relaxation energies by 1.5% of their mean and the barriers by 5% of theirs. In narrower gaps those were 1.3%, 7% and 27%, the last mostly in a few cases. Cross-sections typically moved under twofold, but at worst by over 10⁵ (in Ge). By the later, fuller set of those repeats, about one in nine distances between the minima, and one in seven Huang–Rhys factors, moved by 10% or more. Searching 26 crossings in all coordinates changed their barriers by about 20% of their mean, and lowered 5 by over 0.1 eV. In a small cell, VASP's HSE06 repeated 172 sums of the two relaxation energies to 0.3% of their mean in the wider gaps, and to 0.5% in the narrower. In one more it ended in another electronic state, and was 55% higher. A barrier that rests on an extended curve is rough. Searching 61 defects again, with three times the random moves, found a lower state at 7 of their 183 stable charges (4%).", "definitions": "Q is the mass-weighted distance along the straight line from the higher charge's minimum (x = 0) to the lower's (x = 1). A charge's relaxation energy is its energy at the other's structure above its own minimum. Its phonon energy is from the cell's curvature along Q about that minimum, and its Huang–Rhys factor counts the phonons in its relaxation. A barrier on the curves is the least classical energy at which the two states meet, with the carrier at its band's edge. Tunnelling or a crossing off the line can make a real activation energy far lower, and a repulsive centre's field adds to it. Marcus's is (released − λ)²/4λ, for the mean relaxation energy λ, where the two are within twofold. A capture is inverted if it releases more than the final charge's relaxation energy. Light's energies are vertical ones, between the level and that band's edge. They're given where they lie in the gap and both charges keep the carrier on the defect, and don't show that it glows. A width is at half height, for a Gaussian. It takes one vibration along the line for all those in the cell, and so is narrower than they would give wherever soft and stiff ones both take part. A cross-section is for direct capture by many phonons alone, into one final structure, and is the coefficient over √(3kT/m), with the density-of-states mass. It leaves out capture through excited or hydrogen-like states, other vibrations, Auger capture and light, so a real one can be far larger. The carrier is taken to be in its band, though many oxides trap holes by themselves. A host's atom between the sites, with an empty site beside it, has sometimes just swung aside by about 1 Å, with its bonds whole. A small v is a vacancy.", "notes_with_values_in_HSE06_unless_they_name_another_method": ["Some of these results are doubtful; see the notes after them."], "band_gap_eV": {"HSE06": 5.79, "DD-r²SCAN": 6.68, "HISS": 6.65, "r²SCAN": 5.0}, "level_above_valence_band_eV": {"HSE06": 2.24, "DD-r²SCAN": 2.65, "HISS": 2.65, "r²SCAN": 1.66}, "distance_between_the_minima_u½Å": {"HSE06": 0.47, "DD-r²SCAN": 0.56, "HISS": 0.59, "r²SCAN": 0.46}, "longest_move_of_an_atom_Å": {"HSE06": 0.06, "DD-r²SCAN": 0.06, "HISS": 0.06, "r²SCAN": 0.05}, "part_of_each_relaxation_energy_from_ions_beyond_the_cell_eV": 0.15, "states": [{"charge": 0, "net_spin_μB": 3, "structure_in_HSE06": "A 4-fold site of B is empty.", "relaxation_energy_eV": {"HSE06": 0.46, "DD-r²SCAN": 0.54, "HISS": 0.59, "r²SCAN": 0.42}, "phonon_energy_meV": {"HSE06": 107, "DD-r²SCAN": 100, "HISS": 100, "r²SCAN": 104}, "Huang_Rhys_factor": {"HSE06": 3.8, "DD-r²SCAN": 4.8, "HISS": 5.3, "r²SCAN": 3.5}}, {"charge": -1, "net_spin_μB": 2, "structure_in_HSE06": "A 4-fold site of B is empty.", "relaxation_energy_eV": {"HSE06": 0.49, "DD-r²SCAN": 0.58, "HISS": 0.62, "r²SCAN": 0.37}, "phonon_energy_meV": {"HSE06": 118, "DD-r²SCAN": 109, "HISS": 111, "r²SCAN": 110}, "Huang_Rhys_factor": {"HSE06": 3.8, "DD-r²SCAN": 4.9, "HISS": 5.2, "r²SCAN": 2.9}}], "electron_capture": {"reaction": "v_B(0) + e⁻ → v_B(-1)", "centre": "neutral", "energy_released_eV": {"HSE06": 3.55, "DD-r²SCAN": 4.02, "HISS": 4.01, "r²SCAN": 3.33}, "barrier_rests_on_an_extended_curve_in": "HSE06, DD-r²SCAN, HISS and r²SCAN", "barrier_on_the_curves_eV": {"HSE06": "over 2.5", "DD-r²SCAN": "over 2.5", "HISS": "over 2.5", "r²SCAN": "over 2.5"}, "Marcus's_barrier_eV": {"HSE06": "over 2.5", "DD-r²SCAN": "over 2.5", "HISS": "over 2.5", "r²SCAN": "over 2.5"}, "emitted_light_eV": {"HSE06": 3.06, "DD-r²SCAN": 3.45, "HISS": 3.38, "r²SCAN": 2.96}, "its_width_at_0_K_eV": {"DD-r²SCAN": 0.62, "r²SCAN": 0.45}, "absorbed_light_that_frees_the_carrier_eV": {"HSE06": 4.01, "DD-r²SCAN": 4.57, "HISS": 4.59, "r²SCAN": 3.75}, "doubts_on_the_cross_section": "In HSE06 the capture releases over three times its relaxation energy, where one vibration gives far too little, and other routes usually take over.", "direct_multiphonon_cross_section_at_300_K_cm²": {"HSE06": "under 1e-24", "DD-r²SCAN": "under 1e-24", "HISS": "under 1e-24", "r²SCAN": "under 1e-24"}, "in_HSE06": {"coupling_eV_per_u½Å": 0.016, "coupling_taken_at": "v_B(-1)", "Sommerfeld_factor_at_300_K": 1.0}}, "hole_capture": {"reaction": "v_B(-1) + h⁺ → v_B(0)", "centre": "attractive", "energy_released_eV": {"HSE06": 2.24, "DD-r²SCAN": 2.65, "HISS": 2.65, "r²SCAN": 1.66}, "barrier_rests_on_an_extended_curve_in": "DD-r²SCAN", "barrier_on_the_curves_eV": {"DD-r²SCAN": "over 2.5"}, "Marcus's_barrier_eV": {"HSE06": 1.62, "DD-r²SCAN": 1.96, "HISS": 1.72, "r²SCAN": 1.02}, "emitted_light_eV": {"HSE06": 1.78, "DD-r²SCAN": 2.11, "HISS": 2.06, "r²SCAN": 1.24}, "its_width_at_0_K_eV": {"HSE06": 0.55, "DD-r²SCAN": 0.59, "HISS": 0.61, "r²SCAN": 0.53}, "absorbed_light_that_frees_the_carrier_eV": {"HSE06": 2.73, "DD-r²SCAN": 3.23, "HISS": 3.27, "r²SCAN": 2.04}, "doubts_on_the_cross_section": "In HSE06 the capture releases over three times its relaxation energy, where one vibration gives far too little, and other routes usually take over. An attractive centre often captures much faster through its hydrogen-like states.", "direct_multiphonon_cross_section_at_300_K_cm²": {"HSE06": 2.6e-20, "DD-r²SCAN": 1.4e-21, "HISS": 4.6e-21, "r²SCAN": 6.4e-18}, "its_range_among_the_hybrids_in_decades": 1.3, "in_HSE06": {"coupling_eV_per_u½Å": 0.084, "coupling_taken_at": "v_B(-1)", "Sommerfeld_factor_at_300_K": 16.0, "coefficient_at_300_K_cm³_per_s": 3e-13, "cross_section_cm²": {"150 K": 4.8e-20, "450 K": 2.2e-20}, "its_activation_energy_near_300_K_eV": -0.02}}, "agreement_between_methods": {"the_level_lies": {"in the gap's lower half": "HSE06, DD-r²SCAN, HISS and r²SCAN"}, "the_lower_barrier_on_the_curves_is": {"the hole's": "HSE06, HISS and r²SCAN", "neither, within 0.05 eV or both too high": "DD-r²SCAN"}, "the_electron's_capture_is": {"inverted": "HSE06, DD-r²SCAN, HISS and r²SCAN"}, "the_hole's_capture_is": {"inverted": "HSE06, DD-r²SCAN, HISS and r²SCAN"}, "range_of_λ_among_the_hybrids_as_percent_of_its_mean": 23}, "atoms_in_HSE06": {"orbital_that_takes_the_carrier": "By Löwdin's projections at x = 0.5 and one k-point, which can make like atoms differ, it has 52% on N4 (mostly p), 8% on N3 (mostly p), 8% on N1 (mostly p) and 7% on N2 (mostly p), and 3% on the half of the atoms that is furthest from the defect.", "bonds_and_near_distances_that_change_most_Å_from_0_to_-1": ["N4–B2 1.525 → 1.472", "B1–N4 1.525 → 1.472", "N4–B3 1.525 → 1.473", "B1–N6 1.559 → 1.586", "B2–N5 1.559 → 1.586", "B2–N7 1.559 → 1.586"], "shortest_distances_between_a_vacancy's_neighbours_Å": ["N–N 2.78 → 2.76 (2.55 in the perfect crystal)", "N–N 2.78 → 2.77 (2.55 in the perfect crystal)", "N–N 2.78 → 2.77 (2.55 in the perfect crystal)", "N–N 2.78 → 2.78 (2.55 in the perfect crystal)", "N–N 2.78 → 2.78 (2.55 in the perfect crystal)", "N–N 2.78 → 2.78 (2.55 in the perfect crystal)"], "columns": "atom | place at x = 0, in Å from the defect's middle | move to x = 1, in Å | moments at x = 0 and 1, in μB | Bader charges likewise", "nearest_atoms": ["N1 | 0.98 -0.98 -0.98 | 0.01 0.02 -0.01 | 0.53 0.47 | -1.79 -1.84", "N2 | 0.98 0.98 0.98 | 0.01 0.01 -0.02 | 0.53 0.48 | -1.79 -1.84", "N3 | -0.98 0.98 -0.98 | 0.02 0.01 -0.01 | 0.53 0.47 | -1.79 -1.85", "N4 | -0.98 -0.98 0.98 | 0.01 0.01 -0.01 | 0.55 0.01 | -1.78 -2.27", "B1 | -1.80 0.01 1.80 | 0.02 -0.05 -0.02 | 0.02 0.00 | 2.25 2.25", "B2 | 0.01 -1.80 1.80 | -0.05 0.02 -0.02 | 0.02 0.00 | 2.25 2.25", "B3 | -1.80 -1.80 -0.01 | 0.02 0.02 0.05 | 0.02 0.00 | 2.24 2.25", "N5 | 0.90 -0.90 2.71 | -0.01 0.00 0.00 | 0.01 0.00 | -2.24 -2.24", "N6 | -0.90 0.90 2.71 | 0.00 -0.01 0.00 | 0.01 0.00 | -2.24 -2.24", "N7 | 0.90 -2.71 0.90 | -0.01 0.00 0.00 | 0.01 0.00 | -2.24 -2.24"]}, "curves_in_HSE06": {"columns": "x | Q in u½Å | the cell's energy in eV above its own minimum, of v_B(0) | of v_B(-1). Brackets mark a point that the curve leaves out, as one charge's electrons are changing their state there or before it, and a dash one that wasn't obtained.", "points": ["-2.97 | -1.40 | 2.591 | –", "-2.16 | -1.02 | 1.394 | –", "-1.40 | -0.66 | 0.596 | –", "-0.67 | -0.32 | 0.138 | (0.613)", "0.00 | 0.00 | 0.000 | (0.344)", "0.25 | 0.12 | 0.019 | 0.204", "0.50 | 0.24 | 0.077 | 0.091", "0.75 | 0.35 | 0.175 | 0.023", "1.00 | 0.47 | 0.312 | 0.000", "1.62 | 0.76 | 0.822 | 0.145", "2.25 | 1.06 | 1.614 | 0.608", "2.88 | 1.36 | 2.690 | 1.409", "3.54 | 1.67 | 4.126 | 2.610"]}, "host_crystal": {"primitive_cell_Å": ["1.8049 -1.8049 0.0000", "-1.8049 0.0000 -1.8049", "1.8049 1.8049 0.0000"], "supercell_matrix": [[-3, 0, 3], [-3, 0, -3], [-3, -6, -3]], "nearest_image_Å": 10.8, "means_over_directions_in_r²SCAN": {"optical_permittivity": 4.46, "static_permittivity": 6.93, "mean_longitudinal_optical_phonon_meV": 161}, "masses_of_one_band_and_valley_in_HSE06": {"electron": {"density_of_states": 0.41, "harmonic_mean": 0.37}, "hole": {"density_of_states": 1.0, "harmonic_mean": 0.49}}}, "notes_on_the_results": {"notes_with_values_in_HSE06_unless_they_name_another_method": ["In HSE06 and HISS the carrier changes its orbital on the defect between the minima. The curves keep to one orbital, so barriers beyond that change are less sure."]}, "run_times": ["HSE06 relaxation and search for lower electronic states in our DFT code, 3 runs (215 atoms): 17 to 29 s each on one H100.", "HSE06 in our DFT code: both charges' relaxations, the points of both curves, and the searches for lower electronic states (215 atoms): 153 s on one H100.", "HSE06 relaxation of the perfect supercell, and band edges in the primitive cell, in our DFT code (216 atoms): 10 s on one H100.", "HSE06 electron–phonon couplings with the band edges in our DFT code (215 atoms): 60 s on one H100.", "DD-r²SCAN in our DFT code: both charges' relaxations, the points of both curves, and the searches for lower electronic states (215 atoms): 193 s on one H100.", "DD-r²SCAN relaxation of the perfect supercell, and band edges in the primitive cell, in our DFT code (216 atoms): 12 s on one H100.", "HISS in our DFT code: both charges' relaxations, the points of both curves, and the searches for lower electronic states (215 atoms): 207 s on one H100.", "HISS relaxation of the perfect supercell, and band edges in the primitive cell, in our DFT code (216 atoms): 22 s on one H100.", "r²SCAN in our DFT code: both charges' relaxations, the points of both curves, and the searches for lower electronic states (215 atoms): 653 s on 32 vCPUs (AMD EPYC 9755).", "r²SCAN relaxation of the perfect supercell, and band edges in the primitive cell, in our DFT code (216 atoms): 12 s on 32 vCPUs (AMD EPYC 9755)."]}